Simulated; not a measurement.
{"material": "amorphous Sb₁₃Te₄₉Se₃₈", "family": "selector and phase-change alloys", "design": {"base": "Te", "second": "Se", "second_percent": 38, "third": "Sb", "third_percent": 13, "fourth": null, "fourth_percent": 0}, "nominal_atomic_percent": {"Sb": 13.0, "Se": 38.0, "Te": 49.0}, "method": "One cell of this glass. A learned potential (a NEP) made a melt of about 100 atoms at 1400 K. The DFT code then cooled it on r²SCAN+rVV10's own forces, from 1200 to 300 K at 14 K/ps under 0.3 GPa, at Γ, with large-core PAW datasets, a cutoff of 300 eV, a smearing of 0.15 eV, steps of 10 fs and a loose convergence of the electrons. It then relaxed the atoms and the volume at 0 K, with its usual datasets. One cell's values scatter about the glass's. The load was chosen to bring six trial glasses near their measured densities when a learned potential cooled them. So fast a quench leaves more disorder than a real glass has, and the composition may really crystallise or unmix. The DFT code calculated the cells in r²SCAN+rVV10 at Γ, without spin. A cell counts as relaxed if no force is over 0.15 eV/Å. A learned potential proposes how the ions follow a strain or a field, and directions in which it slides are pinned. That can leave one cell's modulus a fifth too high. The moduli are Voigt's averages, an upper bound. Neighbours are counted within 0.4 Å of the sum of their covalent radii but not across four-membered rings, and their means are over the atoms. The mean bond length averages each kind of bond's median. The formation energy is from the elements' crystals, in the same build and at the same cutoff but on their own k-meshes, with no correction. The electrons' responses are plain r²SCAN's. ε∞ and the Born charges are by perturbation theory, on a shifted 2×2×2 mesh. The spectrum is the DFT code's, of independent electrons on a 2×2×2 mesh, with the empty bands raised by HSE06's shift. Tauc's line is fitted where α is 100,000 to 400,000 per cm. The index is at 1550 nm, from that spectrum alone. The index leaves out the defects' absorption, below the Tauc gap or under 0.25 eV in r²SCAN. From that cut up to the foot of the range of Tauc's fit, or to 0.2 eV above the cut if that is higher, ε₂ is capped by a curve of Tauc's form, (1 − cut/E)², which is scaled to meet the spectrum there, so that ε₂ falls to zero with no step. That shape is a choice. The cut, and the share of ε₂ that the cap keeps, are the whole glass's. A nearly gapless cell's index can be a fifth from the others'. In plain r²SCAN this cell's gap is 0.88 eV at Γ, but 0.75 eV on the spectrum's mesh, so a gap at Γ overstates its band gap.", "check_against_measurements": "None of these values has been checked against measurements.", "atoms_in_the_cell": {"Sb": 14, "Se": 39, "Te": 50}, "density_g_per_cm3": 5.256, "youngs_modulus_gpa": null, "mean_coordination": 2.214, "mean_bond_length_angstrom": 2.666, "formation_energy_ev_per_atom": 0.021, "static_dielectric_constant": 25.184, "refractive_index": 3.741, "tauc_gap_ev": null, "bulk_modulus_gpa": null, "shear_modulus_gpa": null, "electronic_dielectric_constant": 13.328, "hse06_gap_between_levels_at_gamma_ev": 1.217, "failures": [], "structure_relaxed_by_dft": {"cubic_cell_side_angstrom": 15.222, "positions_angstrom": {"Sb": [[9.009, 13.237, 12.102], [5.776, 13.683, 5.533], [12.986, 10.349, 14.839], [13.403, 2.843, 11.176], [1.102, 4.23, 5.79], [8.356, 12.638, 8.122], [2.377, 11.517, 6.643], [0.564, 5.443, 12.829], [10.019, 11.666, 1.349], [10.752, 4.98, 6.13], [13.879, 14.329, 6.631], [1.775, 0.613, 4.322], [12.096, 6.836, 12.016], [5.194, 1.605, 12.472]], "Se": [[0.41, 2.674, 3.005], [1.311, 7.188, 4.347], [4.063, 10.501, 4.884], [0.465, 4.727, 0.117], [11.578, 0.211, 6.011], [7.226, 12.338, 10.488], [0.277, 10.55, 0.322], [2.771, 9.811, 2.983], [7.345, 13.696, 14.074], [8.988, 1.957, 3.641], [2.656, 7.014, 13.196], [12.447, 11.09, 2.004], [7.711, 10.095, 7.536], [3.754, 1.442, 10.289], [7.752, 3.549, 0.249], [3.674, 3.402, 13.599], [12.503, 6.758, 5.47], [3.262, 13.973, 6.298], [8.926, 5.807, 3.131], [5.77, 13.788, 2.954], [0.372, 2.126, 12.479], [9.043, 2.195, 7.769], [5.921, 1.071, 5.581], [0.571, 5.598, 7.976], [12.393, 4.436, 12.997], [8.558, 0.267, 10.824], [14.875, 14.326, 4.228], [10.592, 8.072, 1.902], [0.263, 12.553, 9.435], [4.753, 8.77, 15.184], [3.402, 3.528, 2.824], [13.544, 3.639, 6.06], [9.368, 13.264, 4.907], [14.779, 7.324, 2.742], [3.573, 0.413, 0.221], [14.381, 7.772, 12.851], [12.985, 6.429, 9.6], [12.114, 0.849, 12.135], [10.754, 11.863, 8.647]], "Te": [[7.172, 8.483, 0.622], [13.248, 2.342, 3.876], [11.023, 8.694, 4.669], [4.206, 5.003, 9.366], [8.375, 9.368, 13.455], [4.566, 11.071, 8.497], [1.623, 4.037, 9.671], [8.965, 1.35, 1.136], [0.506, 8.681, 6.359], [1.53, 1.683, 6.943], [4.168, 4.636, 6.533], [15.101, 2.219, 14.989], [6.588, 1.512, 7.987], [1.983, 13.906, 1.258], [11.109, 4.764, 9.011], [3.477, 14.121, 10.063], [5.469, 12.108, 13.377], [11.934, 4.178, 2.115], [10.549, 14.159, 2.489], [3.104, 13.389, 12.671], [15.093, 10.793, 4.627], [14.613, 10.181, 9.031], [9.469, 2.233, 12.182], [10.456, 0.104, 8.396], [7.378, 5.617, 8.356], [4.824, 5.564, 12.696], [13.489, 14.342, 10.471], [8.664, 7.042, 6.285], [8.841, 6.69, 10.421], [9.375, 5.441, 0.552], [1.29, 8.763, 10.55], [5.586, 6.782, 3.5], [1.013, 8.171, 0.816], [8.725, 11.042, 3.952], [12.91, 11.704, 6.055], [4.284, 7.388, 5.906], [6.321, 11.384, 2.236], [4.936, 1.681, 1.945], [3.696, 8.512, 9.089], [3.661, 11.131, 0.852], [11.914, 2.017, 0.482], [6.73, 8.347, 11.507], [14.167, 14.06, 15.028], [3.795, 5.781, 1.634], [14.864, 12.984, 12.51], [12.489, 7.612, 0.216], [6.988, 3.506, 11.47], [10.156, 9.364, 7.692], [7.333, 3.927, 3.811], [11.311, 13.968, 14.77]]}}, "notes_on_the_results": {"why_null": "Values of tauc_gap_ev that aren't known to be sound are left out. Values of youngs_modulus_gpa, bulk_modulus_gpa and shear_modulus_gpa that aren't known to be sound are left out."}, "run_times": ["melt and quench on a learned NEP in LAMMPS, and an anneal on PET-MAD-S 1.6, of which only 4 hot melts are used here, 6 runs (97 to 103 atoms): 679 to 1,114 s each on 4 vCPUs (AMD EPYC, Intel Xeon).", "r²SCAN+rVV10 dynamics in the DFT code, for one of a quench's four stages, 16 runs (97 to 103 atoms): 183 to 313 s each on one H100.", "r²SCAN+rVV10 relaxation, 4 runs (97 to 103 atoms): 122 to 639 s each on 8 vCPUs (AMD EPYC).", "r²SCAN optical spectrum and HSE06 levels in the DFT code, 4 runs (97 to 103 atoms): 123 to 235 s each on 16 vCPUs (AMD EPYC).", "r²SCAN+rVV10 elastic constants in the DFT code, with the ions' moves proposed by the learned potential PET-MAD-S 1.6, 4 runs (97 to 103 atoms): 244 to 605 s each on 16 vCPUs (AMD EPYC, Intel Xeon).", "r²SCAN response to a field in the DFT code, 3 runs (97 to 103 atoms): 24 to 33 s each on one H100.", "r²SCAN+rVV10 force constants in the DFT code, along moves proposed by the learned potential PET-MAD-S 1.6, 3 runs (97 to 103 atoms): 136 to 209 s each on 16 vCPUs (AMD EPYC)."]}